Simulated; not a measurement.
{"formula": "Zr6VBi2", "space_group": "P-62m", "property": "electric field gradients and quadrupole couplings", "method": {"name": "r²SCAN", "program": "dft", "known_error": "In our tests on 74 crystals, none a known magnet or with a U, 83 quadrupole couplings lay typically 10% from the measured ones, but small ones can be far off, and in four salts with nearly degenerate d orbitals Fe's Mössbauer splittings were mostly 1.6 to 3 times too large."}, "notes": ["The gradients are for atoms at rest. Vzz is the tensor's principal value of largest size. A coupling is the size of eQVzz/h, for the isotope's tabulated quadrupole moment Q (Stone, IAEA, INDC(NDS)-0833, 2021, and for Bi arXiv:2503.19488). A site's number counts its element's sites in the structure's order. The gradients are calculated with harder PAW data than usual, which can change the gradients at elements other than Bi by about a tenth.", "Spin–orbit coupling is left out, which can move the gradients at and beside Bi. In our tests it moved some heavy elements' by next to nothing, and Bi's in Bi₂Se₃ by over half.", "The remaining notes are on the crystal's structure and ground state.", "r²SCAN can give a metal moments that are too large, or that the real one lacks, and can choose the wrong order."], "caution": "Some of these results are doubtful; see the notes after them.", "structure": {"cell": {"a": 7.901, "c": 3.803}, "sites": [["Zr", "3f", 0.3918, 0, 0], ["Zr", "3g", 0.7601, 0, 0.5], ["V", "1a", 0, 0, 0], ["Bi", "2d", "1/3", "2/3", 0.5]], "relaxed_in": "r²SCAN", "starting_structure": "a calculated one from the Open Quantum Materials Database"}, "values": {"sites": {"Zr1": {"Vzz_1e21_V_per_m2": -6.61, "asymmetry": 0.57, "isotope": "91Zr", "quadrupole_coupling_size_MHz": 28.1, "highest_NQR_line_MHz": 7.99}, "Zr2": {"Vzz_1e21_V_per_m2": 1.9, "asymmetry": 0.29, "isotope": "91Zr", "quadrupole_coupling_size_MHz": 8.08, "highest_NQR_line_MHz": 2.39}, "V": {"Vzz_1e21_V_per_m2": 2.77, "asymmetry": 0.26, "isotope": "51V", "quadrupole_coupling_size_MHz": 3.48, "highest_NQR_line_MHz": 0.741}, "Bi": {"Vzz_1e21_V_per_m2": 4.38, "asymmetry": 0.48, "Vzz_axis": "along c", "isotope": "209Bi", "quadrupole_coupling_size_MHz": 44.7, "highest_NQR_line_MHz": 7.31}}}, "ground_state": {"method": "r²SCAN", "program": "dft", "energy_above_hull_meV_per_atom": 0, "magnetic_order": "antiferromagnetic"}, "notes_on_the_results": {"notes": ["By Löwdin's projections, Bi's p orbital along the axis of Vzz holds 1.23 electrons, and the two across it 1.27 each on average. These counts move charge from anions to cations, so they compare only between sites with like neighbours, and to about 0.03 electron. In our tests an imbalance of under 0.2 electron followed the gradient poorly.", "At Zr1, Zr2 and V, a coarser mesh of k-points may change the gradient by up to a quarter, or by 0.04 × 10²¹ V/m² where it is small.", "The gradients are those of the magnetic state, whose order, uneven filling of the orbitals or slight distortion can give a site a gradient or an asymmetry that the structure's symmetry forbids. Where it makes a site's atoms differ, the largest is given. Vzz runs from −6.61 to −6.17 at Zr1 and from −1.37 to +1.90 at Zr2. An NQR line leaves out the hyperfine field of that order, which would split it.", "The remaining notes are on the crystal's structure and ground state.", "In its magnetic order, a distortion strains the crystal by up to 0.8% and shifts atoms by up to 0.08 Å, which is averaged out in the structure that is given."]}, "run_times": {"this_property": ["r²SCAN single point with electric field gradients, 2 runs (18 atoms, spin-polarised, 800 eV cutoff): 3.2 min (240 k-points) and 13 min (576 k-points) on 16 vCPUs (AMD EPYC).", "r²SCAN single point (18 atoms, 512 k-points, spin-polarised): 4.5 min on 16 vCPUs (AMD EPYC).", "Together these used 5.4 vCPU-hours."]}}